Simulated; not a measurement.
{"formula": "Sr5Fe5O14", "space_group": "Pmmm", "property": "electric field gradients and quadrupole couplings", "method": {"name": "r²SCAN+U (U = 2.5 eV on Fe)", "program": "dft", "known_error": "In our tests on 74 crystals, none a known magnet or with a U, 83 quadrupole couplings lay typically 10% from the measured ones, but small ones can be far off, and in four salts with nearly degenerate d orbitals Fe's Mössbauer splittings were mostly 1.6 to 3 times too large."}, "notes": ["The gradients are for atoms at rest. Vzz is the tensor's principal value of largest size. A coupling is the size of eQVzz/h, for the isotope's tabulated quadrupole moment Q (Stone, IAEA, INDC(NDS)-0833, 2021). A site's number counts its element's sites in the structure's order.", "The gradients are those of the magnetic state, whose order, uneven filling of the orbitals or slight distortion can give a site a gradient or an asymmetry that the structure's symmetry forbids. Where it makes a site's atoms differ, the largest is given. An NQR line leaves out the hyperfine field of that order, which would split it.", "The remaining notes are on the crystal's structure and ground state.", "r²SCAN+U can choose the wrong magnetic order, or give one to a crystal that really has none."], "caution": "The crystal's structure or ground state is in some doubt; see the notes after the results.", "values": {"sites": {"Sr1": {"Vzz_1e21_V_per_m2": -3.2, "asymmetry": 0.38, "isotope": "87Sr", "quadrupole_coupling_size_MHz": 23.6, "highest_NQR_line_MHz": 3.89}, "Sr2": {"Vzz_1e21_V_per_m2": 1.83, "asymmetry": 0.39, "isotope": "87Sr", "quadrupole_coupling_size_MHz": 13.5, "highest_NQR_line_MHz": 2.23}, "Sr3": {"Vzz_1e21_V_per_m2": 2.76, "asymmetry": 0.33, "isotope": "87Sr", "quadrupole_coupling_size_MHz": 20.3, "highest_NQR_line_MHz": 3.36}, "Fe1": {"Vzz_1e21_V_per_m2": -3.01, "asymmetry": 0.05}, "Fe2": {"Vzz_1e21_V_per_m2": 2.68, "asymmetry": 0.08}, "Fe3": {"Vzz_1e21_V_per_m2": 3.73, "asymmetry": 0.11}, "Fe4": {"Vzz_1e21_V_per_m2": -1.25, "asymmetry": 0.02}, "Fe5": {"Vzz_1e21_V_per_m2": -3.32, "asymmetry": 0.05}, "Fe6": {"Vzz_1e21_V_per_m2": 0.83, "asymmetry": 0.27}, "O1": {"Vzz_1e21_V_per_m2": 13.4, "asymmetry": 0.03, "Vzz_axis": "along c (towards a neighbouring Fe)", "isotope": "17O", "quadrupole_coupling_size_MHz": 8.31, "highest_NQR_line_MHz": 2.49}, "O2": {"Vzz_1e21_V_per_m2": 10.9, "asymmetry": 0.15, "Vzz_axis": "along a (towards a neighbouring Fe)", "isotope": "17O", "quadrupole_coupling_size_MHz": 6.77, "highest_NQR_line_MHz": 2.02}, "O3": {"Vzz_1e21_V_per_m2": 9.39, "asymmetry": 0.54, "Vzz_axis": "along b (towards a neighbouring Fe)", "isotope": "17O", "quadrupole_coupling_size_MHz": 5.81, "highest_NQR_line_MHz": 1.66}, "O4": {"Vzz_1e21_V_per_m2": 10.8, "asymmetry": 0.1, "Vzz_axis": "along a (towards a neighbouring Fe)", "isotope": "17O", "quadrupole_coupling_size_MHz": 6.69, "highest_NQR_line_MHz": 2.0}, "O5": {"Vzz_1e21_V_per_m2": 10.7, "asymmetry": 0.07, "Vzz_axis": "along a (towards a neighbouring Fe)", "isotope": "17O", "quadrupole_coupling_size_MHz": 6.65, "highest_NQR_line_MHz": 1.99}, "O6": {"Vzz_1e21_V_per_m2": 11.2, "asymmetry": 0.6, "Vzz_axis": "along a (towards a neighbouring Fe)", "isotope": "17O", "quadrupole_coupling_size_MHz": 6.91, "highest_NQR_line_MHz": 1.95}, "O7": {"Vzz_1e21_V_per_m2": 11.6, "asymmetry": 0.05, "Vzz_axis": "along a (towards a neighbouring Fe)", "isotope": "17O", "quadrupole_coupling_size_MHz": 7.19, "highest_NQR_line_MHz": 2.16}, "O8": {"Vzz_1e21_V_per_m2": 7.98, "asymmetry": 0.22, "Vzz_axis": "along c (towards a neighbouring Fe)", "isotope": "17O", "quadrupole_coupling_size_MHz": 4.94, "highest_NQR_line_MHz": 1.47}, "O9": {"Vzz_1e21_V_per_m2": 9.22, "asymmetry": 0.52, "Vzz_axis": "along c (towards a neighbouring Fe)", "isotope": "17O", "quadrupole_coupling_size_MHz": 5.71, "highest_NQR_line_MHz": 1.63}, "O10": {"Vzz_1e21_V_per_m2": 7.87, "asymmetry": 0.23, "Vzz_axis": "along c (towards a neighbouring Fe)", "isotope": "17O", "quadrupole_coupling_size_MHz": 4.87, "highest_NQR_line_MHz": 1.45}, "O11": {"Vzz_1e21_V_per_m2": 12.0, "asymmetry": 0.05, "Vzz_axis": "along c (towards a neighbouring Fe)", "isotope": "17O", "quadrupole_coupling_size_MHz": 7.45, "highest_NQR_line_MHz": 2.23}, "O12": {"Vzz_1e21_V_per_m2": 11.5, "asymmetry": 0.07, "Vzz_axis": "along b (towards a neighbouring Fe)", "isotope": "17O", "quadrupole_coupling_size_MHz": 7.12, "highest_NQR_line_MHz": 2.13}, "O13": {"Vzz_1e21_V_per_m2": 10.3, "asymmetry": 0.31, "Vzz_axis": "along b (towards a neighbouring Fe)", "isotope": "17O", "quadrupole_coupling_size_MHz": 6.4, "highest_NQR_line_MHz": 1.88}}}, "structure": {"cell": {"a": 3.816, "b": 7.755, "c": 19.467}, "sites": [["Sr", "2m", 0, 0.2344, 0], ["Sr", "4u", 0, 0.2447, 0.2008], ["Sr", "4u", 0, 0.2566, 0.3979], ["Fe", "1d", 0.5, 0, 0.5], ["Fe", "1h", 0.5, 0.5, 0.5], ["Fe", "2s", 0.5, 0, 0.1003], ["Fe", "2s", 0.5, 0, 0.3008], ["Fe", "2t", 0.5, 0.5, 0.104], ["Fe", "2t", 0.5, 0.5, 0.2996], ["O", "1b", 0.5, 0, 0], ["O", "1g", 0, 0.5, 0.5], ["O", "2p", 0.5, 0.2372, 0.5], ["O", "2q", 0, 0, 0.0998], ["O", "2q", 0, 0, 0.3014], ["O", "2r", 0, 0.5, 0.0832], ["O", "2r", 0, 0.5, 0.3007], ["O", "2s", 0.5, 0, 0.198], ["O", "2s", 0.5, 0, 0.4055], ["O", "2t", 0.5, 0.5, 0.1999], ["O", "2t", 0.5, 0.5, 0.4018], ["O", "4v", 0.5, 0.2507, 0.3003], ["O", "4v", 0.5, 0.2592, 0.0939]], "relaxed_in": "r²SCAN+U (U = 2.5 eV on Fe)", "starting_structure": "a calculated one from the Materials Project"}, "ground_state": {"method": "r²SCAN+U", "program": "dft", "energy_above_hull_meV_per_atom": 20, "magnetic_order": "ferrimagnetic"}, "notes_on_the_results": {"notes": ["By Löwdin's projections, O1's p orbital along the axis of Vzz holds 1.47 electrons, and the two across it 1.76 each on average; O11's p orbital along the axis of Vzz holds 1.50 electrons, and the two across it 1.76 each on average; O7's p orbital along the axis of Vzz holds 1.50 electrons, and the two across it 1.75 each on average. These counts move charge from anions to cations, so they compare only between sites with like neighbours, and to about 0.03 electron. In our tests such counts followed large changes of a gradient, but not always those of about 10%.", "At Sr1, Sr2, Sr3, Fe1, Fe2, Fe3, Fe4, Fe5 and Fe6, a coarser mesh of k-points may change the gradient by up to a quarter, or by 0.04 × 10²¹ V/m² where it is small.", "The remaining notes are on the crystal's structure and ground state.", "The electrons with a U may settle in several states, and this is the lowest that a search found in this cell.", "The crystal comes out as a metal with its U, which suits insulators: a U favours moments, and an order of charges or orbitals that would open a gap can be missed."]}, "run_times": {"this_property": ["r²SCAN+U single point with electric field gradients, 2 runs (48 atoms, spin-polarised): 1.8 min (108 k-points) and 2.6 min (180 k-points) on 16 vCPUs (AMD EPYC).", "r²SCAN+U single point (48 atoms, 160 k-points, spin-polarised): 4.7 min on 16 vCPUs (AMD EPYC).", "Together these used 2.4 vCPU-hours."]}}